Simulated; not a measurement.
{"formula": "NiZr3S6", "space_group": "R-3", "property": "magnetic moments under pressure", "method": {"name": "r²SCAN, from cells of slightly less and more volume with the shape and atoms relaxed, at 0 K", "program": "dft", "known_error": "In our tests of r²SCAN on three strongly magnetic metals, the net moment's fall with pressure was within 12% of the measured one in two of them, but three times too small in YFe₂, and in 29 crystals whose d ln m/d ln V was 1 or more, another meta-GGA found no magnetic order in half, and typically differed by a factor of two in the rest."}, "notes": ["The remaining notes are on the crystal's structure and ground state.", "Without a U, r²SCAN can turn an insulating sulfide or selenide with moments into a metal, as r²SCAN did GaV₄S₈ in our tests, though most such metals had no gap in HSE06 either.", "r²SCAN can give a metal moments that are too large, or that the real one lacks, and can choose the wrong order."], "values": {"log_moment_slope_with_log_volume": 2.09, "hydrostatic_bulk_modulus_GPa": 67.9}, "structure": {"cell": {"a": 6.254, "c": 17.455}, "sites": [["Ni", "3a", 0, 0, 0], ["Zr", "3b", 0, 0, 0.5], ["Zr", "6c", 0, 0, 0.1742], ["S", "18f", 0.0057, 0.3244, 0.0801]], "relaxed_in": "r²SCAN", "starting_structure": "a calculated one from the Alexandria database"}, "ground_state": {"method": "r²SCAN", "program": "dft", "energy_above_hull_meV_per_atom": 61, "magnetic_order": "antiferromagnetic"}, "notes_on_the_results": {"notes": ["With 2% less and more volume (steps of 0.02 in ln V), and the shape and atoms relaxed, in the same magnetic order, the pressure changes by +1.43 and −1.29 GPa, which is a bulk modulus of 67.9 GPa. Each 1% of volume changes a by 0.27% and c by 0.45%.", "The integral of the spin density's size, which is 0.14 μB per atom, changes by −4.38% when squeezed and by +3.99% when stretched, so d ln m/d ln V is 2.09."]}, "run_times": {"this_property": ["r²SCAN relaxation in a fixed cell, 9 runs (20 atoms, 240 k-points, spin-polarised): from 31 s (2 steps) to 2.6 min (4 steps) on 16 vCPUs, summing to 14 min."]}}